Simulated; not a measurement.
{"formula": "K2Hg3Sn2S8", "space_group": "Aea2", "property": "the gap in a hybrid made for molecules, with unscreened exchange at long range", "method": {"name": "a long-range corrected hybrid, starting from the crystal as relaxed in r²SCAN+rVV10", "program": "dft", "settings": {"hybrid": "LC-wPBE"}, "run_in": "LC-ωPBE", "as_run": ["The DFT code calculated the crystal as relaxed in r²SCAN+rVV10, with no atom moved, in LC-ωPBE, which has no exact exchange at short range and 100% at long range, on PBE."], "in_general": "CAM-B3LYP (Yanai et al., 2004) and LC-ωPBE (Vydrov and Scuseria, 2006) lack a crystal's screening. Spin–orbit coupling and zero-point motion are left out. Allowing for those, in our tests CAM-B3LYP's gaps were 1 to 3 eV too wide in semiconductors and main-group oxides, and LC-ωPBE's 4 to 5, reaching 5 and 7 with partly filled d shells. CAM-B3LYP was within about 1 eV in alkali halides and alkaline-earth fluorides. The DFT code gives the levels and the moments. Our own scripts find the band edges, taking levels between the k-mesh's points from a like hybrid of shorter range."}, "notes": ["The DFT code calculated the crystal as relaxed in r²SCAN+rVV10, with no atom moved, in LC-ωPBE, which has no exact exchange at short range and 100% at long range, on PBE."], "values": {"band_gap_by_LC-ωPBE_in_eV": 6.91}, "structure": {"cell": {"a": 19.596, "b": 9.959, "c": 8.32}, "sites": [["K", "8b", 0.1203, 0.213, 0], ["Hg", "4a", 0, 0, 0.3497], ["Hg", "8b", 0.2448, 0.4648, 0.1837], ["Sn", "8b", 0.1315, 0.2188, 0.5017], ["S", "8b", 0.0275, 0.2308, 0.3432], ["S", "8b", 0.124, 0.0163, 0.6608], ["S", "8b", 0.1331, 0.4212, 0.6614], ["S", "8b", 0.2308, 0.2158, 0.343]], "relaxed_in": "r²SCAN+rVV10", "starting_structure": "a measured one from the Crystallography Open Database"}, "notes_on_the_results": {"notes": ["Band gap (LC-ωPBE): 6.91 eV, indirect, from the zone-boundary point k = (0, 1, 0) to Γ. The least direct gap is 7.85 eV, at Γ. r²SCAN+rVV10's own gap is 1.55 eV, and its least direct gap is 2.23 eV. Here k is in the reciprocal axes of the conventional cell."]}, "run_times": {"this_calculation": ["LC-ωPBE single point (30 atoms, 16 k-points): 4.9 min on 32 vCPUs (AMD EPYC).", "The DFT code, double-range-separated hybrid single point with band energies (30 atoms, 16 k-points, bands at 4 k-points): 4.7 min on 32 vCPUs (AMD EPYC).", "Together these used 5.2 vCPU-hours."]}}